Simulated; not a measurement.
{"material": "amorphous Ti₀.₉P₀.₁O₂.₀₅ on InP", "family": "amorphous insulators on silicon, germanium and other cubic channels", "design": {"channel": "InP", "host": "Ti", "guest": "P", "share": 0.1, "nitrogen": 0}, "what": "one periodic stack of amorphous Ti₀.₉P₀.₁O₂.₀₅ and InP(001), with two interfaces", "formula": "In48Ti40O102P44", "method": "A stack is periodic, with two abrupt interfaces on InP(001), and has no native oxide, interlayer, hydrogen or fixed charge. Both of the channel's faces end in In. The insulator has just enough extra anions to take the electrons of the faces' cut bonds. The insulator was melted and quenched between the faces by the learned potential PET-MAD, with every mass set to 25 u, under restraints that keep the channel whole, its back bonds free of anions, the anions apart and the film unpolarised. Then r²SCAN relaxed it for up to about eight steps at one k-point, with the channel's inner planes held, and lined up the two sides by the potentials at their atoms. The insulator's edges are medians over 6 cells of the glass alone, which PET-MAD quenched and r²SCAN relaxed. They are from PBE0 with 1/ε∞ of exact exchange, in one snapshot of PET-MAD's zero-point and 300 K vibrations. The channel's edges are HSE06's at r²SCAN's lattice, with the valence edge raised as spin–orbit coupling raises r²SCAN's. The code is our DFT code, but for the channel's lattice and spin–orbit shift and the glass's ε∞, which are VASP's.", "check_against_measurements": {"summary": "This method failed its check, against internal photoemission from one group on 12 channels and photoemission from seven groups on silicon. Between channels, a change in the insulator's conduction edge over the channel's valence edge was 0.68 eV off (root mean square), where 0.5 was allowed and predicting no change gives 0.70. A change of insulator was 0.69 eV off for electrons, against 0.64, and 0.87 for holes, against 0.92. Without silica, both were about twice as far off as predicting no change. Against internal photoemission, the conduction edges of insulators other than silica lay 0.5 eV too low on silicon, on average, and 0.5 eV too high on germanium. Barriers for holes were 0.7 eV too high on average, and Al₂O₃'s and HfO₂'s on silicon 0.9 to 2.3 eV too high. Nine of the alloy channels weren't compared, SiGe among them. The channel's gap, which the barrier for electrons subtracts, is unchecked, as are the density, the permittivity and the bonds.", "properties": {}}, "caveats": ["The potential feels no long-range field, and it sets where the ions near the interface end up, and so the interface's dipole. Melting eight pairs again in r²SCAN moved their mean barriers by up to 0.7 eV, and the standard errors leave that out.", "A stack has a gap if r²SCAN gives it over 0.3 eV at its one k-point. The others are averaged in, and the mean is unsound if they are the majority.", "By our own rule, a cell is partly crystallised if its cations' strongest Bragg peak is over half a perfect crystal's. Glassy ones have 0.15 to 0.4 of it, and some lie between.", "The hybrid's gaps of these glasses can miss those of real films by about 2 eV either way. Silica's is 9.9 eV against a measured 8.9 (Afanas'ev and Stesmans, 2000)."], "this_stack": {"electron_barrier_ev": 1.455, "hole_barrier_ev": 2.327, "r2scan_gap_at_one_k_point_ev": 1.784}, "mean_of_all_stacks": {"electron_barrier_ev": 1.462, "hole_barrier_ev": 2.32, "percent_with_a_gap": 100.0}, "partly_crystallised": false, "strongest_bragg_peak_of_the_cations": 0.256, "mean_atom_of_the_channel_faces": {"bonds_to_insulator_anions": 2.438, "bonds_to_insulator_cations": 0.312, "bonds_along_the_face": 0.0, "share_with_under_four_bonds": 0.0}, "largest_force_left_ev_angstrom": 0.35, "quench_ps": 13.8, "structure_from_learned_potential": {"lattice_angstrom": [[11.81, 0.0, 0.0], [0.0, 11.81, 0.0], [0.0, 0.0, 31.013]], "sites_fractional": [["In", 0.0114, 0.9932, 0.4667], ["In", 0.2321, 0.2492, 0.4864], ["In", 0.0123, 0.5133, 0.4742], ["In", 0.2463, 0.7528, 0.4688], ["In", 0.4783, 0.9875, 0.485], ["In", 0.7809, 0.2722, 0.484], ["In", 0.5181, 0.5205, 0.4828], ["In", 0.7644, 0.7462, 0.475], ["P", 0.1307, 0.3745, 0.4306], ["P", 0.3727, 0.127, 0.4332], ["P", 0.1351, 0.8765, 0.4189], ["P", 0.3832, 0.6218, 0.4288], ["P", 0.6297, 0.3745, 0.4347], ["P", 0.879, 0.1312, 0.4305], ["P", 0.626, 0.8788, 0.4356], ["P", 0.8765, 0.6215, 0.4242], ["In", 0.0032, 0.2526, 0.3815], ["In", 0.262, 0.011, 0.3791], ["In", 0.9987, 0.7489, 0.3787], ["In", 0.2545, 0.4994, 0.3814], ["In", 0.5026, 0.2499, 0.3848], ["In", 0.7495, 0.0025, 0.3835], ["In", 0.5049, 0.7541, 0.3825], ["In", 0.7449, 0.495, 0.3813], ["P", 0.125, 0.125, 0.3332], ["P", 0.375, 0.375, 0.3332], ["P", 0.125, 0.625, 0.3332], ["P", 0.375, 0.875, 0.3332], ["P", 0.625, 0.125, 0.3332], ["P", 0.875, 0.375, 0.3332], ["P", 0.625, 0.625, 0.3332], ["P", 0.875, 0.875, 0.3332], ["In", 0.0, 0.0, 0.2856], ["In", 0.25, 0.25, 0.2856], ["In", 0.0, 0.5, 0.2856], ["In", 0.25, 0.75, 0.2856], ["In", 0.5, 0.0, 0.2856], ["In", 0.75, 0.25, 0.2856], ["In", 0.5, 0.5, 0.2856], ["In", 0.75, 0.75, 0.2856], ["P", 0.125, 0.375, 0.238], ["P", 0.375, 0.125, 0.238], ["P", 0.125, 0.875, 0.238], ["P", 0.375, 0.625, 0.238], ["P", 0.625, 0.375, 0.238], ["P", 0.875, 0.125, 0.238], ["P", 0.625, 0.875, 0.238], ["P", 0.875, 0.625, 0.238], ["In", 0.0, 0.25, 0.1904], ["In", 0.25, 0.0, 0.1904], ["In", 0.0, 0.75, 0.1904], ["In", 0.25, 0.5, 0.1904], ["In", 0.5, 0.25, 0.1904], ["In", 0.75, 0.0, 0.1904], ["In", 0.5, 0.75, 0.1904], ["In", 0.75, 0.5, 0.1904], ["P", 0.125, 0.125, 0.1428], ["P", 0.375, 0.375, 0.1428], ["P", 0.125, 0.625, 0.1428], ["P", 0.375, 0.875, 0.1428], ["P", 0.625, 0.125, 0.1428], ["P", 0.875, 0.375, 0.1428], ["P", 0.625, 0.625, 0.1428], ["P", 0.875, 0.875, 0.1428], ["In", 0.9927, 0.0052, 0.0955], ["In", 0.2472, 0.2544, 0.0956], ["In", 0.9971, 0.5017, 0.0961], ["In", 0.2558, 0.7437, 0.0957], ["In", 0.5009, 0.9981, 0.0978], ["In", 0.7544, 0.248, 0.0904], ["In", 0.5017, 0.497, 0.0924], ["In", 0.7497, 0.7486, 0.0961], ["P", 0.1371, 0.3963, 0.0505], ["P", 0.3697, 0.1159, 0.0502], ["P", 0.1128, 0.866, 0.0535], ["P", 0.3838, 0.6297, 0.0444], ["P", 0.6278, 0.3757, 0.0403], ["P", 0.88, 0.1183, 0.0398], ["P", 0.6329, 0.8848, 0.0525], ["P", 0.863, 0.6142, 0.0488], ["In", 0.0243, 0.2597, 0.007], ["In", 0.2545, 0.9724, 0.0081], ["In", 0.9789, 0.7536, 0.0045], ["In", 0.2272, 0.5505, 0.9942], ["In", 0.5074, 0.2257, 0.0035], ["In", 0.7396, 0.9852, 0.9895], ["In", 0.5264, 0.7578, 1.0], ["In", 0.7499, 0.5107, 0.9872], ["O", 0.7425, 0.5225, 0.5881], ["Ti", 0.6656, 0.6617, 0.5642], ["O", 0.1318, 0.8633, 0.5363], ["Ti", 0.879, 0.5565, 0.8016], ["O", 0.6567, 0.0263, 0.7231], ["O", 0.6312, 0.0611, 0.8436], ["Ti", 0.0101, 0.9865, 0.8051], ["Ti", 0.1369, 0.0054, 0.5548], ["O", 0.6331, 0.3943, 0.8267], ["O", 0.3502, 0.5185, 0.6194], ["O", 0.6495, 0.649, 0.9694], ["O", 0.084, 0.8182, 0.709], ["O", 0.8614, 0.0122, 0.8257], ["O", 0.1722, 0.7317, 0.6352], ["O", 0.2623, 0.0642, 0.5868], ["O", 0.567, 0.7797, 0.5485], ["O", 0.5494, 0.6194, 0.6061], ["O", 0.9506, 0.5258, 0.6076], ["O", 0.2818, 0.177, 0.7806], ["Ti", 0.0461, 0.8093, 0.6436], ["O", 0.4113, 0.6836, 0.6781], ["O", 0.5695, 0.204, 0.6907], ["O", 0.7677, 0.3144, 0.651], ["O", 0.9359, 0.8371, 0.4915], ["O", 0.7727, 0.2198, 0.8053], ["O", 0.3908, 0.129, 0.6448], ["O", 0.0593, 0.9208, 0.8523], ["O", 0.9184, 0.3209, 0.5929], ["O", 0.6203, 0.5927, 0.8746], ["O", 0.7451, 0.7275, 0.6209], ["Ti", 0.3603, 0.3343, 0.8561], ["O", 0.5113, 0.0405, 0.5498], ["Ti", 0.6654, 0.0923, 0.5651], ["P", 0.5626, 0.1155, 0.7261], ["O", 0.9748, 0.8433, 0.7821], ["O", 0.2964, 0.9178, 0.6751], ["Ti", 0.6312, 0.7036, 0.8342], ["O", 0.3818, 0.9841, 0.8206], ["O", 0.3682, 0.8112, 0.5984], ["O", 0.3612, 0.1946, 0.5259], ["O", 0.5094, 0.4178, 0.5427], ["O", 0.3809, 0.2455, 0.9573], ["O", 0.6594, 0.6058, 0.5077], ["Ti", 0.0532, 0.7632, 0.8406], ["O", 0.2479, 0.4132, 0.9541], ["O", 0.7419, 0.793, 0.8766], ["O", 0.0671, 0.6153, 0.9734], ["Ti", 0.4332, 0.6887, 0.7418], ["P", 0.8568, 0.2486, 0.626], ["O", 0.7018, 0.3923, 0.7432], ["Ti", 0.8506, 0.6039, 0.6366], ["O", 0.7139, 0.9529, 0.5833], ["O", 0.2537, 0.2735, 0.8949], ["O", 0.1647, 0.7431, 0.8021], ["O", 0.9396, 0.6448, 0.8434], ["Ti", 0.9401, 0.7551, 0.7301], ["O", 0.4523, 0.2176, 0.8356], ["Ti", 0.5922, 0.4866, 0.7705], ["O", 0.3128, 0.8371, 0.8975], ["Ti", 0.9604, 0.0479, 0.6237], ["Ti", 0.4115, 0.1109, 0.7915], ["O", 0.8012, 0.8125, 0.722], ["O", 0.3689, 0.3465, 0.6961], ["Ti", 0.3557, 0.4452, 0.5651], ["O", 0.7853, 0.7599, 0.543], ["O", 0.5678, 0.1755, 0.7711], ["Ti", 0.743, 0.9499, 0.8508], ["O", 0.945, 0.7049, 0.6691], ["O", 0.9133, 0.3846, 0.5056], ["Ti", 0.7407, 0.7607, 0.9367], ["O", 0.7933, 0.5279, 0.6808], ["O", 0.8908, 0.9233, 0.6418], ["O", 0.7344, 0.3459, 0.5466], ["O", 0.9741, 0.7814, 0.5889], ["O", 0.5672, 0.5324, 0.7078], ["P", 0.2617, 0.2871, 0.9449], ["O", 0.0931, 0.7139, 0.8931], ["Ti", 0.9997, 0.6087, 0.9183], ["Ti", 0.0068, 0.7416, 0.5294], ["O", 0.9434, 0.6179, 0.7538], ["O", 0.5228, 0.6338, 0.7896], ["O", 0.3778, 0.8548, 0.9759], ["Ti", 0.6105, 0.4397, 0.8821], ["O", 0.1706, 0.3353, 0.743], ["O", 0.6891, 0.8527, 0.8015], ["Ti", 0.4222, 0.7494, 0.5486], ["O", 0.1682, 0.2137, 0.9664], ["O", 0.3784, 0.3059, 0.6], ["Ti", 0.6727, 0.872, 0.7432], ["O", 0.575, 0.217, 0.5898], ["Ti", 0.4282, 0.9121, 0.8691], ["O", 0.1385, 0.0898, 0.5043], ["Ti", 0.6164, 0.3678, 0.5806], ["O", 0.1169, 0.6602, 0.4975], ["Ti", 0.1529, 0.1894, 0.749], ["O", 0.149, 0.9857, 0.7701], ["O", 0.3279, 0.5616, 0.7428], ["O", 0.3307, 0.798, 0.7499], ["O", 0.3723, 0.8437, 0.5041], ["Ti", 0.6847, 0.4246, 0.6885], ["O", 0.5566, 0.7907, 0.729], ["O", 0.5603, 0.4038, 0.6413], ["Ti", 0.8127, 0.8435, 0.5941], ["O", 0.9004, 0.3432, 0.9718], ["P", 0.2846, 0.8028, 0.9442], ["O", 0.4715, 0.4002, 0.7698], ["O", 0.4462, 0.0584, 0.7323], ["O", 0.8496, 0.8438, 0.9714], ["O", 0.1784, 0.8689, 0.9585], ["Ti", 0.6154, 0.0978, 0.9098], ["O", 0.9866, 0.0438, 0.5667], ["O", 0.7359, 0.43, 0.9225], ["O", 0.7153, 0.1235, 0.5142], ["O", 0.6339, 0.2467, 0.8876], ["O", 0.287, 0.6758, 0.9484], ["O", 0.6219, 0.122, 0.9699], ["O", 0.9484, 0.1884, 0.6543], ["Ti", 0.8743, 0.455, 0.5599], ["O", 0.9343, 0.5931, 0.53], ["O", 0.1813, 0.1303, 0.694], ["O", 0.8585, 0.6383, 0.9388], ["O", 0.9947, 0.4611, 0.903], ["O", 0.022, 0.1615, 0.7892], ["Ti", 0.3138, 0.7812, 0.6495], ["O", 0.7444, 0.0118, 0.9094], ["O", 0.1025, 0.9726, 0.6316], ["O", 0.9174, 0.4058, 0.8093], ["Ti", 0.9144, 0.2557, 0.8194], ["Ti", 0.2538, 0.052, 0.6528], ["O", 0.3928, 0.601, 0.5339], ["O", 0.5206, 0.7997, 0.8542], ["Ti", 0.4045, 0.1497, 0.5757], ["Ti", 0.444, 0.2782, 0.6564], ["O", 0.8019, 0.1428, 0.6045], ["Ti", 0.4771, 0.5552, 0.6489], ["O", 0.2893, 0.4058, 0.8146], ["O", 0.4831, 0.0164, 0.9058], ["Ti", 0.1822, 0.8409, 0.7566], ["O", 0.7301, 0.5945, 0.7987], ["O", 0.2489, 0.3972, 0.5312], ["O", 0.4592, 0.419, 0.8882], ["Ti", 0.3172, 0.4161, 0.7534], ["Ti", 0.882, 0.364, 0.9156], ["O", 0.63, 0.857, 0.9554], ["Ti", 0.6325, 0.2239, 0.8274], ["O", 0.9106, 0.2481, 0.8781]]}, "structure_after_r2scan": {"lattice_angstrom": [[11.81, 0.0, 0.0], [0.0, 11.81, 0.0], [0.0, 0.0, 31.013]], "sites_fractional": [["In", 0.0023, 0.9985, 0.4654], ["In", 0.2146, 0.2558, 0.4889], ["In", 0.0075, 0.5171, 0.4731], ["In", 0.251, 0.7561, 0.4663], ["In", 0.4679, 0.9948, 0.4825], ["In", 0.7638, 0.2855, 0.4908], ["In", 0.5194, 0.5051, 0.4743], ["In", 0.7606, 0.7557, 0.473], ["P", 0.125, 0.3768, 0.4305], ["P", 0.3639, 0.1346, 0.4329], ["P", 0.1328, 0.8826, 0.4194], ["P", 0.383, 0.6216, 0.4283], ["P", 0.6324, 0.3672, 0.4304], ["P", 0.8685, 0.1388, 0.4332], ["P", 0.6199, 0.8855, 0.4349], ["P", 0.8724, 0.6261, 0.4244], ["In", 0.9987, 0.2491, 0.3822], ["In", 0.262, 0.0122, 0.3788], ["In", 0.0002, 0.7508, 0.3793], ["In", 0.2525, 0.4987, 0.3812], ["In", 0.498, 0.2452, 0.3833], ["In", 0.7504, 0.0056, 0.3839], ["In", 0.5059, 0.7555, 0.3821], ["In", 0.7471, 0.4966, 0.3805], ["P", 0.125, 0.125, 0.3332], ["P", 0.375, 0.375, 0.3332], ["P", 0.125, 0.625, 0.3332], ["P", 0.375, 0.875, 0.3332], ["P", 0.625, 0.125, 0.3332], ["P", 0.875, 0.375, 0.3332], ["P", 0.625, 0.625, 0.3332], ["P", 0.875, 0.875, 0.3332], ["In", 0.0, 0.0, 0.2856], ["In", 0.25, 0.25, 0.2856], ["In", 0.0, 0.5, 0.2856], ["In", 0.25, 0.75, 0.2856], ["In", 0.5, 0.0, 0.2856], ["In", 0.75, 0.25, 0.2856], ["In", 0.5, 0.5, 0.2856], ["In", 0.75, 0.75, 0.2856], ["P", 0.125, 0.375, 0.238], ["P", 0.375, 0.125, 0.238], ["P", 0.125, 0.875, 0.238], ["P", 0.375, 0.625, 0.238], ["P", 0.625, 0.375, 0.238], ["P", 0.875, 0.125, 0.238], ["P", 0.625, 0.875, 0.238], ["P", 0.875, 0.625, 0.238], ["In", 0.0, 0.25, 0.1904], ["In", 0.25, 0.0, 0.1904], ["In", 0.0, 0.75, 0.1904], ["In", 0.25, 0.5, 0.1904], ["In", 0.5, 0.25, 0.1904], ["In", 0.75, 0.0, 0.1904], ["In", 0.5, 0.75, 0.1904], ["In", 0.75, 0.5, 0.1904], ["P", 0.125, 0.125, 0.1428], ["P", 0.375, 0.375, 0.1428], ["P", 0.125, 0.625, 0.1428], ["P", 0.375, 0.875, 0.1428], ["P", 0.625, 0.125, 0.1428], ["P", 0.875, 0.375, 0.1428], ["P", 0.625, 0.625, 0.1428], ["P", 0.875, 0.875, 0.1428], ["In", 0.9936, 0.0044, 0.0958], ["In", 0.2473, 0.2551, 0.0952], ["In", 0.9972, 0.5012, 0.0954], ["In", 0.2557, 0.7438, 0.0948], ["In", 0.4989, 0.9996, 0.0979], ["In", 0.755, 0.2487, 0.0907], ["In", 0.5006, 0.4981, 0.0922], ["In", 0.7512, 0.7469, 0.0958], ["P", 0.138, 0.3967, 0.049], ["P", 0.3694, 0.1159, 0.049], ["P", 0.1123, 0.8665, 0.0521], ["P", 0.3845, 0.6304, 0.0424], ["P", 0.6284, 0.3765, 0.0399], ["P", 0.8808, 0.1196, 0.0401], ["P", 0.6301, 0.8829, 0.0532], ["P", 0.8638, 0.6145, 0.0464], ["In", 0.0281, 0.2559, 0.0059], ["In", 0.2501, 0.9768, 0.0064], ["In", 0.9766, 0.7569, 0.0022], ["In", 0.2284, 0.5494, 0.9923], ["In", 0.5095, 0.2247, 0.0032], ["In", 0.7381, 0.9876, 0.9933], ["In", 0.5249, 0.7638, 0.998], ["In", 0.7416, 0.5147, 0.9871], ["O", 0.771, 0.5465, 0.5814], ["Ti", 0.6527, 0.6518, 0.5588], ["O", 0.1303, 0.8672, 0.5394], ["Ti", 0.874, 0.5653, 0.7972], ["O", 0.6566, 0.0281, 0.7234], ["O", 0.6268, 0.0624, 0.8396], ["Ti", 0.0062, 0.9915, 0.8014], ["Ti", 0.1213, 0.0134, 0.5553], ["O", 0.6286, 0.3971, 0.8262], ["O", 0.3374, 0.5114, 0.6239], ["O", 0.652, 0.6573, 0.9672], ["O", 0.0674, 0.8345, 0.7038], ["O", 0.8571, 0.0116, 0.8207], ["O", 0.1715, 0.7435, 0.6364], ["O", 0.2412, 0.0812, 0.585], ["O", 0.5348, 0.7535, 0.5596], ["O", 0.5538, 0.5496, 0.5964], ["O", 0.9609, 0.5217, 0.6134], ["O", 0.2808, 0.1853, 0.7749], ["Ti", 0.0381, 0.8155, 0.6394], ["O", 0.423, 0.6859, 0.6692], ["O", 0.5586, 0.1932, 0.6879], ["O", 0.7651, 0.3128, 0.6591], ["O", 0.9302, 0.8423, 0.4919], ["O", 0.7669, 0.2243, 0.8018], ["O", 0.3706, 0.1321, 0.6423], ["O", 0.0593, 0.926, 0.848], ["O", 0.8726, 0.3221, 0.5883], ["O", 0.6107, 0.5938, 0.8729], ["O", 0.729, 0.7269, 0.6202], ["Ti", 0.3573, 0.3339, 0.8557], ["O", 0.4946, 0.0425, 0.5479], ["Ti", 0.646, 0.0936, 0.5669], ["P", 0.558, 0.112, 0.7255], ["O", 0.9749, 0.8497, 0.7773], ["O", 0.2655, 0.9365, 0.6797], ["Ti", 0.6255, 0.7069, 0.8333], ["O", 0.3702, 0.9879, 0.8191], ["O", 0.357, 0.8446, 0.6069], ["O", 0.3506, 0.205, 0.5244], ["O", 0.4504, 0.4374, 0.5319], ["O", 0.3832, 0.2605, 0.9584], ["O", 0.6423, 0.6096, 0.5026], ["Ti", 0.0598, 0.7694, 0.8349], ["O", 0.2314, 0.4112, 0.9509], ["O", 0.7332, 0.7949, 0.874], ["O", 0.0687, 0.6177, 0.9714], ["Ti", 0.4341, 0.6762, 0.7332], ["P", 0.8373, 0.251, 0.6265], ["O", 0.6952, 0.4025, 0.7428], ["Ti", 0.8471, 0.6095, 0.6344], ["O", 0.695, 0.9514, 0.5828], ["O", 0.2565, 0.266, 0.8948], ["O", 0.1714, 0.7614, 0.7946], ["O", 0.9406, 0.6599, 0.8345], ["Ti", 0.9308, 0.7618, 0.7264], ["O", 0.4486, 0.2189, 0.8337], ["Ti", 0.5826, 0.489, 0.7714], ["O", 0.3103, 0.8414, 0.8961], ["Ti", 0.9384, 0.0512, 0.6198], ["Ti", 0.4051, 0.1135, 0.7898], ["O", 0.7905, 0.8142, 0.7185], ["O", 0.3586, 0.3348, 0.6983], ["Ti", 0.3175, 0.4749, 0.5628], ["O", 0.7628, 0.7606, 0.5404], ["O", 0.5607, 0.1801, 0.7686], ["Ti", 0.7381, 0.9514, 0.8472], ["O", 0.9389, 0.7112, 0.6663], ["O", 0.8976, 0.3962, 0.507], ["Ti", 0.7402, 0.7705, 0.9353], ["O", 0.7726, 0.5391, 0.6759], ["O", 0.8764, 0.9236, 0.6389], ["O", 0.6617, 0.3641, 0.5429], ["O", 0.96, 0.7796, 0.587], ["O", 0.5504, 0.5379, 0.7075], ["P", 0.2616, 0.2865, 0.9446], ["O", 0.0967, 0.7139, 0.8869], ["Ti", 0.0044, 0.6149, 0.9169], ["Ti", 0.0147, 0.752, 0.5273], ["O", 0.9344, 0.6215, 0.7477], ["O", 0.5149, 0.6351, 0.786], ["O", 0.3749, 0.8593, 0.9744], ["Ti", 0.6068, 0.442, 0.8818], ["O", 0.1583, 0.3419, 0.7432], ["O", 0.6817, 0.8517, 0.799], ["Ti", 0.3876, 0.7727, 0.5552], ["O", 0.1754, 0.206, 0.967], ["O", 0.384, 0.318, 0.5966], ["Ti", 0.664, 0.8727, 0.7414], ["O", 0.553, 0.2109, 0.5914], ["Ti", 0.4233, 0.9174, 0.8673], ["O", 0.1253, 0.0947, 0.5044], ["Ti", 0.5487, 0.377, 0.5771], ["O", 0.1131, 0.6711, 0.4908], ["Ti", 0.1438, 0.1953, 0.7469], ["O", 0.1455, 0.9959, 0.7648], ["O", 0.3235, 0.5553, 0.7387], ["O", 0.3146, 0.7813, 0.7285], ["O", 0.3639, 0.855, 0.5045], ["Ti", 0.6747, 0.4277, 0.6878], ["O", 0.5452, 0.795, 0.7275], ["O", 0.549, 0.3908, 0.646], ["Ti", 0.7941, 0.8411, 0.5924], ["O", 0.9096, 0.3321, 0.9667], ["P", 0.2823, 0.8059, 0.9428], ["O", 0.4651, 0.399, 0.77], ["O", 0.4452, 0.0491, 0.733], ["O", 0.8475, 0.8533, 0.971], ["O", 0.175, 0.8706, 0.9564], ["Ti", 0.618, 0.0972, 0.9086], ["O", 0.9652, 0.0449, 0.563], ["O", 0.7336, 0.4342, 0.9226], ["O", 0.7058, 0.1336, 0.5185], ["O", 0.6343, 0.2456, 0.8857], ["O", 0.2864, 0.6788, 0.9468], ["O", 0.6252, 0.1223, 0.9684], ["O", 0.9431, 0.1957, 0.6481], ["Ti", 0.8951, 0.4729, 0.5628], ["O", 0.953, 0.6002, 0.5317], ["O", 0.1587, 0.1458, 0.6902], ["O", 0.8659, 0.6569, 0.9347], ["O", 0.9836, 0.4709, 0.8986], ["O", 0.0156, 0.1664, 0.7864], ["Ti", 0.3067, 0.7953, 0.6577], ["O", 0.7455, 0.0119, 0.9042], ["O", 0.0858, 0.9802, 0.6266], ["O", 0.9116, 0.4141, 0.8051], ["Ti", 0.9083, 0.2645, 0.8153], ["Ti", 0.2292, 0.0621, 0.6504], ["O", 0.3233, 0.634, 0.5478], ["O", 0.5129, 0.8039, 0.8513], ["Ti", 0.3932, 0.1562, 0.5741], ["Ti", 0.4338, 0.2726, 0.6568], ["O", 0.7792, 0.1416, 0.609], ["Ti", 0.4689, 0.5443, 0.6464], ["O", 0.2826, 0.4051, 0.8147], ["O", 0.4825, 0.0207, 0.9033], ["Ti", 0.1772, 0.854, 0.747], ["O", 0.7246, 0.6017, 0.798], ["O", 0.2085, 0.4055, 0.5355], ["O", 0.4559, 0.4187, 0.8875], ["Ti", 0.3092, 0.4113, 0.7535], ["Ti", 0.8793, 0.3665, 0.9131], ["O", 0.6291, 0.8658, 0.9539], ["Ti", 0.6282, 0.2251, 0.8256], ["O", 0.9055, 0.2542, 0.8732]]}, "definitions": "The barrier for holes is the channel's valence edge less the insulator's, and that for electrons is the insulator's conduction edge less the channel's. By our own rule, the glass's valence edge passes over one filled level for every 20 anions, which in oxides usually puts it 0.2 to 0.7 eV under the highest, and with nitrogen can put it further. Its conduction edge passes over up to as many empty levels that are spread over fewer than ten atoms.", "run_times": ["r²SCAN and HSE06 on the channel's crystal in our DFT code (8 atoms): 28 s on 16 vCPUs (AMD EPYC).", "melt, quench and vibrations of the glass with PET-MAD, 6 runs (107 atoms): 1,741 to 2,108 s each on 4 vCPUs (AMD EPYC).", "r²SCAN relaxation of the glass in our DFT code, 6 runs (107 atoms): 352 to 681 s each on 16 vCPUs (AMD EPYC, Intel Xeon).", "levels of the glass in our DFT code, once with HSE06 and twice with dielectric-dependent PBE0, 6 runs (107 atoms): 315 to 547 s each on 16 vCPUs (AMD EPYC, Intel Xeon).", "melt and quench of the insulator on the channel with PET-MAD, 10 runs (234 atoms): 534 to 1,505 s each on 16 vCPUs (AMD EPYC, Intel Xeon).", "r²SCAN relaxation of the stack in our DFT code, 10 runs (234 atoms): 220 to 837 s each on 16 vCPUs (AMD EPYC, Intel Xeon)."]}